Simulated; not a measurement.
{"formula": "Nb2NiRuSn2", "space_group": "I-42d", "property": "Seebeck coefficient against doping and temperature", "of": {"carriers": "electrons"}, "method": {"name": "Boltzmann equation at a constant relaxation time, on r²SCAN's bands with spin–orbit coupling", "program": "The DFT code and BoltzTraP2 26.3.1", "known_error": "In our tests on 18 doped crystals with gaps under 1 eV in r²SCAN, it missed 76 measured coefficients by 24 μV/K in the median, and nine in ten by under 100."}, "notes": ["BoltzTraP2 interpolated the bands from 104 k-points that symmetry leaves distinct, and misses further points near the edges by about 2 meV.", "In an intermetallic compound of a transition metal, HSE06 can make the gap far too wide.", "Each mass is that of one parabolic band with as many electrons and the same conductivity or Seebeck coefficient. Those are of the electrons alone, and count the undoped crystal's own among them.", "The values without an axis are for grains of all orientations side by side.", "While one sign of carrier conducts, the coefficient depends on how the relaxation time changes with energy, and not on its length. The second set of values has scattering in proportion to the density of states, which in doped crystals missed measurements by more, nearly always falling short, and sometimes had the wrong sign.", "The highest power factor is sought among the dopings of 10¹⁷ to 10²¹ per cm³ that give the coefficient the carriers' own sign, and leave the Fermi level within 0.5 eV of the gap.", "Doping only moves the Fermi level in the static crystal's bands, which is crude at 10²¹ per cm³. Phonon drag and polarons are left out, and whether the crystal can be so doped or so heated isn't calculated.", "The remaining notes are on the crystal's structure and ground state.", "In an intermetallic compound, boride, carbide or silicide of a transition metal, the gap in r²SCAN can be too wide as well as too narrow."], "caution": "Some of these results are doubtful; see the notes after them.", "values": {"net_doping_per_cm3": [1e+18, 1e+19, 1e+20, 1e+21], "seebeck_coefficient_microvolt_per_K": {"300 K": [-522, -326, -148, -43], "600 K": [-108, -378, -230, -86], "900 K": [-59, -146, -268, -123]}, "seebeck_coefficient_with_scattering_by_density_of_states_microvolt_per_K": {"300 K": [-464, -272, -104, -16], "600 K": [140, -252, -173, -39], "900 K": [56, -7, -188, -62]}, "seebeck_coefficient_by_axis_microvolt_per_K": {"a": {"300 K": [-522, -327, -147, -44], "600 K": [-126, -380, -230, -87], "900 K": [-74, -158, -269, -122]}, "c": {"300 K": [-519, -324, -148, -39], "600 K": [-38, -365, -230, -85], "900 K": [-4, -97, -266, -131]}}, "conductivity_over_relaxation_time_1e18_per_ohm_m_s": {"300 K": [0.035, 0.35, 3.4, 28], "600 K": [0.14, 0.35, 3.2, 27], "900 K": [0.87, 0.94, 3.0, 26]}, "conductivity_over_relaxation_time_by_axis_1e18_per_ohm_m_s": {"a": {"300 K": [0.043, 0.43, 4.2, 34], "600 K": [0.16, 0.43, 3.9, 33], "900 K": [1.0, 1.1, 3.7, 32]}, "c": {"300 K": [0.019, 0.19, 1.8, 15], "600 K": [0.084, 0.19, 1.7, 14], "900 K": [0.53, 0.55, 1.7, 14]}}, "undoped_seebeck_coefficient_microvolt_per_K": {"300 K": 87, "600 K": 2, "900 K": -49}, "undoped_seebeck_coefficient_with_scattering_by_density_of_states_microvolt_per_K": {"300 K": 454, "600 K": 204, "900 K": 63}, "undoped_seebeck_coefficient_by_axis_microvolt_per_K": {"a": {"300 K": 62, "600 K": -16, "900 K": -63}, "c": {"300 K": 177, "600 K": 73, "900 K": 7}}, "undoped_conductivity_over_relaxation_time_1e18_per_ohm_m_s": {"300 K": 0.0015, "600 K": 0.14, "900 K": 0.86}, "undoped_conductivity_over_relaxation_time_by_axis_1e18_per_ohm_m_s": {"a": {"300 K": 0.0018, "600 K": 0.16, "900 K": 1.0}, "c": {"300 K": 0.00095, "600 K": 0.085, "900 K": 0.53}}, "undoped_carriers_of_each_sign_per_cm3": {"300 K": 1.7e+16, "600 K": 1.9e+18, "900 K": 1.6e+19}, "fermi_level_above_the_conduction_band_bottom_eV": {"300 K": [-0.09, -0.03, 0.05, 0.25], "600 K": [-0.2, -0.12, 0.01, 0.23], "900 K": [-0.2, -0.18, -0.05, 0.21]}, "conductivity_mass_in_electron_masses": {"300 K": [0.8, 0.8, 0.83, 1.0], "600 K": [0.87, 0.87, 0.89, 1.0], "900 K": [0.95, 0.95, 0.96, 1.1]}, "seebeck_mass_in_electron_masses": {"300 K": [1.3, 1.3, 1.3, 1.4], "600 K": [1.3, 1.3, 1.3, 1.5], "900 K": [1.4, 1.4, 1.4, 1.6]}, "highest_power_factor_over_relaxation_time_1e10_W_per_m_K2_s": {"300 K": 7.4, "600 K": 21, "900 K": 39}, "doping_at_that_power_factor_per_cm3": {"300 K": 1e+20, "600 K": 4e+20, "900 K": 1e+21}, "seebeck_coefficient_at_that_power_factor_microvolt_per_K": {"300 K": -130, "600 K": -126, "900 K": -125}, "gap_of_these_bands_eV": 0.36}, "structure": {"cell": {"a": 6.085, "c": 12.134}, "sites": [["Nb", "8d", 0.2532, 0.25, 0.125], ["Ni", "4a", 0, 0, 0], ["Ru", "4b", 0, 0, 0.5], ["Sn", "8d", 0.7626, 0.25, 0.125]], "relaxed_in": "r²SCAN", "starting_structure": "a calculated one from the Open Quantum Materials Database"}, "ground_state": {"method": "r²SCAN", "program": "dft", "energy_above_hull_meV_per_atom": 0, "magnetic_order": "none"}, "notes_on_the_results": {"notes": ["The undoped crystal's own electrons and holes change the coefficient by 10 μV/K or more up to 10¹⁹ per cm³ at 600 K and up to 10²⁰ at 900 K, and the second set's often at heavier doping and lower temperature too. Those values hang on the gap, and on giving electrons and holes the same relaxation time. HSE06 gives these bands a gap of 0.58 eV.", "The bands have a gap of 0.36 eV, against a gap of 0.36 eV without spin–orbit coupling.", "Within 0.3 eV of their bottom, the conduction bands have minima at a point near k = (0, 0, 0.83) (2 valleys). Here k is in the reciprocal axes of the conventional cell. Valleys with a barrier of under 15 meV between them count as one.", "The undoped values hang on the gap, and the coefficient above all on the assumption that electrons and holes have the same relaxation time. At 900 K the two sets disagree even in its sign, so the bands alone don't settle it. At 300 K they hold only for a perfect crystal, since a real one's defects can outnumber so few carriers."]}, "run_times": {"this_property": ["r²SCAN+SOC single point with band energies, 3 runs (12 atoms, 75 k-points): from 21 s (bands at 27 k-points) to 53 s (bands at 75 k-points) on 16 vCPUs (AMD EPYC), summing to 1.7 min.", "BoltzTraP2, band interpolation and Boltzmann transport (12 atoms, 28 bands, 104 irreducible k-points): 12 s on 4 vCPUs (AMD EPYC).", "BoltzTraP2, band interpolation and search for valleys (12 atoms, 28 bands, 104 irreducible k-points): 4 s on 4 vCPUs (AMD EPYC).", "Together these used 28 vCPU-minutes."]}}